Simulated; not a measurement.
{"formula": "Pt2CuZn", "space_group": "Fm-3m", "property": "optical response and colour of a metal", "method": {"name": "r²SCAN", "program": "dft", "known_error": "In our tests on 21 metals, its reflectance near 633 nm missed the measured one by 4 percentage points in the median, but by 19 to 28 in copper, TiN and AuAl₂, and in an earlier test by 38 in VN."}, "notes": ["The spectrum is that of independent particles, without local fields or spin–orbit coupling. The free electrons' damping isn't calculated, but taken as 0.1 eV. The transitions between bands are smeared by 0.1 eV, and their lifetimes, which would smooth peaks and dips, are left out.", "A reflectance is a flat surface's at normal incidence, and the colour is that of its mirror reflection in daylight. They and ε are means over polarisations. The film is free-standing and has that mean ε, and the sunlight is AM1.5G. The sphere is far smaller than the wavelength, and a value for a range is a mean over photon energy.", "r²SCAN puts the filled d bands of Cu too high, so any transitions from them begin too low, in a true metal by some tenths of an eV.", "The lowest plasmon is taken as the first energy at which ε₁ rises through zero with an ε₂ under 2, or under 5 if that zero is sharp. The strongest peak of energy loss can lie far higher. Over 8 eV ε₁ often grazes zero, so the plasmon can be many eV wide, and another zero could have counted. Its energy hasn't been tested against measurement."], "structure": {"cell": {"a": 6.029}, "sites": [["Pt", "8c", 0.25, 0.25, 0.25], ["Cu", "4a", 0, 0, 0], ["Zn", "4b", 0.5, 0.5, 0.5]], "relaxed_in": "r²SCAN", "starting_structure": "a calculated one from the Open Quantum Materials Database"}, "values": {"unscreened_plasma_energy_of_free_electrons_eV": 5.92, "lowest_plasmon_eV": 17.69, "interband_onset_eV": null, "reflectance_percent": {"450 nm": 54, "550 nm": 60, "633 nm": 59, "650 nm": 59}, "permittivity_at_633_nm": {"ε1": -4.9, "ε2": 21}, "interband_ε2": {"0.5 eV": 11, "0.75 eV": 21, "1 eV": 33, "1.25 eV": 33, "1.5 eV": 28, "2 eV": 20, "3 eV": 11, "5 eV": 6.9}, "plasmonic_quality_−ε1/ε2_at_633_nm": 0.23, "colour_CIELAB": {"L*": 81, "a*": -2, "b*": 5, "C*": 5}, "sunlight_absorbed_by_an_opaque_piece_percent": 38, "daylight_through_a_10_nm_film_percent": 23, "absorption_of_a_small_sphere_in_water_um2_per_um3": {"400 to 700 nm": 18, "700 to 1350 nm": 4.7}, "mean_interband_ε2_from_800_to_2500_nm": 27}, "ground_state": {"method": "r²SCAN", "program": "dft", "energy_above_hull_meV_per_atom": 1, "magnetic_order": "none"}, "notes_on_the_results": {"notes": ["The mean ε₁ first rises through zero at 4.58 eV, but with an ε₂ of 6.0 that is too damped to count as a plasmon. The lowest zero that is sharp, or has little loss, is the plasmon at 17.69 eV.", "Up to 8 eV, the mean ε₂ of the transitions between bands has a local peak of 33 at 1.2 eV. It is already over 1 at 0.3 eV, the lowest energy that is looked at, so no onset is given. A clear window, in which it stays under 1 just above the plasmon, is looked for only where the plasmon lies under 5 eV.", "The absorption of a small sphere of it in water has no strong, clear peak between 0.5 and 5 eV, but rises to 58 μm² per μm³ by 5 eV. The sphere's plasmon needs ε₁ near −3.5 and a small ε₂.", "The remaining notes are on the crystal's structure and ground state.", "The crystal's relaxation began in space group Pmmn with 8 atoms in the primitive cell, and ended within 0.03 Å of the higher symmetry of space group Fm-3m."]}, "run_times": {"this_property": ["r²SCAN single point with independent-particle optics (4 atoms, 10×10×10 k-mesh, 63 bands, k·p interpolation between the k-points): 35 s on 4 vCPUs (Intel Xeon)."]}}